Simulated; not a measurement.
{"series": "XPS shifts: single H atoms in oxygen vacancies in amorphous In–Ga–Zn oxides with In:Zn = 2:1", "what_changes": "Ga's share of the cations, and the rate of cooling where the members' names differ in it", "about": "These values are gathered from the members' own records, and the series may have further members that aren't given here. A pair of members is compared in the methods that have both. The methods disagree on it if two put it in opposite orders, each by more than any stated margin, and it's otherwise too close to tell if one is within that margin. Signs are counted likewise. A percentage is null where the mean size is within the margin. Agreement between methods doesn't show that they're right.", "quantities": [{"quantity": "the mean over a film of the In 3d shift of a metal with a share of the trapped electrons at charge −1 (with two electrons trapped on metals), with the hole, in eV", "methods_and_checks": ["Plane-wave PAW DFT in VASP 6.6.1, with the potentials In_d, Ga_d_GW, Zn, O and H, at 450 eV, in a periodic amorphous cell of about 72 metal atoms, made self-consistent at the one k-point (¼, ¼, ¼). Each run begins with a rough one in PBEsol, which in a charged cell gives a BRMIX warning, as it starts from neutral atoms. Every run is a single point at a structure that r²SCAN relaxed in our DFT code, in a cell that a learned potential had quenched. A defect's structure is a minimum from a search about one site. It needn't be the lowest there, nor its charge the stable one. The cell has one defect for about 100 O, and a uniform background cancels any charge. Its O are matched to the perfect film's by the least movement, which also names any vacant site, and a distance from the defect is from the nearest of that site and its H. r²SCAN and LAK are meta-GGAs, and HSE06 is a screened hybrid. A shift is a core electron's binding energy, as XPS sees it, less its element's mean in the perfect cell. An initial-state shift has no hole, and is that of the depth of r²SCAN's 1s level, for the metals too. A shift with the hole comes from the cost in total energy of taking an electron from one atom's O 1s, In 3d, Ga 2p or Zn 2p shell and out of the cell, while the valence electrons relax, without spin, and the atoms and the other core electrons are held. That cost less the 1s level's depth is set against its mean over eight O, or two atoms of that metal, drawn at random from the perfect cell, and the difference is added to the initial-state shift. A defect's cell is aligned with the perfect one on the levels of the half of the atoms that lie furthest from the defect. The atoms described are any hydroxyl's O, the nearest metal to any H on metal and, where electrons are trapped, the nearby metal or pair of metals whose spheres gain most s electrons in r²SCAN. Beside an H, those must also match the metals that hold the electrons in our DFT code. If that leaves no O or no metal, the most changed one is added, which is that within 4 Å whose 1s level the defect moves most, up or down. In, Ga and Zn count as bonded to O within 2.65, 2.35 and 2.5 Å, and to H within 2.45, 2.2 and 2.25, and H to O within 1.3. An initial-state shift can have the wrong sign beside a defect: in our first 450 or so defects, r²SCAN's hole added 0.4 to 1.0 eV at a hydroxyl, and took 0.3 to 1.0 eV from a metal with trapped electrons, 0.2 ± 0.1 from a hydride's metal and 0.1 ± 0.2 from an O beside a vacancy. Beside a charged defect that was alone, with no free carriers, the shifts would be roughly 0.2 eV higher for each positive charge and lower for each negative one, which can be 100% of them, and that isn't added. The few drawn atoms leave the zero of the shifts with a hole unsure by about 0.04 eV, or 8% of a shift of 0.5 eV. In five defects' cells, a cutoff of 600 eV or four k-points moved r²SCAN's shifts by at most 0.01 eV, or 2% of their mean size. Between gases, such shifts were within about 5% of those of PySCF with all electrons, though each metal had only two or three gases. No larger cell was tried, and no second code has repeated a film. Against hydroxyls' measured O 1s shifts in eight crystalline hydroxides and oxyhydroxides, r²SCAN's were 14% (0.16 eV) off on average, mostly too small, which passes our bar of 25%. LAK's and HSE06's were 12% off. In amorphous InGaZnO₄, ZnGa₂O₄ and ZnAl₂O₄, seven separations of O 1s from a metal's line, less the same in that metal's own oxide, were 92% (0.23 eV) off in r²SCAN, which misses that bar, though the sources themselves scatter by 0.1 to 0.3 eV. The shifts of metal–metal bonds in GaSe and InSe had the right sign and were 33% too small, but are too few for a test. No shift at a vacancy or a hydride was checked. Sites with no such form, which can be most of them, give no value. Two sites that lead to one form count once, and a quantity is over those that have it in all its methods. The methods share their atoms, so they can agree on a difference that is only the sample's scatter."], "members": [{"member": "In:Ga:Zn = 2:0:1, cooled at 30 K/ps", "note": "Over 32 values, with a standard error of about 0.03. In 28, the form is shallow in r²SCAN, and may ionise in a larger cell. In 8, the form leaves a lasting rearrangement of the film. In 32, the form is of a sort that in HSE06 is almost never as stable as charge +1, except in Ga-rich films with no In. In 8, the form relaxes to another structure in HSE06. In 14, the form lies over another that a wider search found at its site.", "r²SCAN": -0.31, "LAK": -0.34, "HSE06": -0.35}, {"member": "In:Ga:Zn = 2:1:1, cooled at 10 K/ps", "note": "Over 33 values, with a standard error of about 0.04. In 27, the form is shallow in r²SCAN, and may ionise in a larger cell. In 18, the form lies over another that a wider search found at its site. In 33, the form is of a sort that in HSE06 is almost never as stable as charge +1, except in Ga-rich films with no In. In 5, the form leaves a lasting rearrangement of the film. In 1, the form relaxes to another structure in HSE06.", "r²SCAN": -0.49, "LAK": -0.5, "HSE06": -0.55}, {"member": "In:Ga:Zn = 2:3:1, cooled at 10 K/ps", "note": "Over 26 values, with a standard error of about 0.05. In 13, the form is shallow in r²SCAN, and may ionise in a larger cell. In 11, the form lies over another that a wider search found at its site. In 26, the form is of a sort that in HSE06 is almost never as stable as charge +1, except in Ga-rich films with no In. In 6, the form leaves a lasting rearrangement of the film. In 1, the form relaxes to another structure in HSE06.", "r²SCAN": -0.42, "LAK": -0.44, "HSE06": -0.47}], "agreement": {"margin": 0.07, "all methods": {"on_each_member's_sign": {"agree": 3, "disagree": 0}, "on_each_pair's_order": {"agree": 2, "disagree": 0, "too_close_to_tell": 1}}, "LAK against r²SCAN": {"on_each_member's_sign": {"agree": 3, "disagree": 0}, "on_each_pair's_order": {"agree": 2, "disagree": 0, "too_close_to_tell": 1}, "mean_difference": -0.02, "mean_absolute_difference_as_percent_of_the_mean_size": 4.9, "mean_absolute_difference_in_changes_between_members_as_percent_of_their_mean_size": 11.1}, "HSE06 against r²SCAN": {"on_each_member's_sign": {"agree": 3, "disagree": 0}, "on_each_pair's_order": {"agree": 2, "disagree": 0, "too_close_to_tell": 1}, "mean_difference": -0.05, "mean_absolute_difference_as_percent_of_the_mean_size": 12.3, "mean_absolute_difference_in_changes_between_members_as_percent_of_their_mean_size": 11.1}}}, {"quantity": "the mean over a film of the In 3d shift of the nearest metal to an H on metal at charge +1, with the hole, in eV", "methods_and_checks": ["Plane-wave PAW DFT in VASP 6.6.1, with the potentials In_d, Ga_d_GW, Zn, O and H, at 450 eV, in a periodic amorphous cell of about 72 metal atoms, made self-consistent at the one k-point (¼, ¼, ¼). Each run begins with a rough one in PBEsol, which in a charged cell gives a BRMIX warning, as it starts from neutral atoms. Every run is a single point at a structure that r²SCAN relaxed in our DFT code, in a cell that a learned potential had quenched. A defect's structure is a minimum from a search about one site. It needn't be the lowest there, nor its charge the stable one. The cell has one defect for about 100 O, and a uniform background cancels any charge. Its O are matched to the perfect film's by the least movement, which also names any vacant site, and a distance from the defect is from the nearest of that site and its H. r²SCAN and LAK are meta-GGAs, and HSE06 is a screened hybrid. A shift is a core electron's binding energy, as XPS sees it, less its element's mean in the perfect cell. An initial-state shift has no hole, and is that of the depth of r²SCAN's 1s level, for the metals too. A shift with the hole comes from the cost in total energy of taking an electron from one atom's O 1s, In 3d, Ga 2p or Zn 2p shell and out of the cell, while the valence electrons relax, without spin, and the atoms and the other core electrons are held. That cost less the 1s level's depth is set against its mean over eight O, or two atoms of that metal, drawn at random from the perfect cell, and the difference is added to the initial-state shift. A defect's cell is aligned with the perfect one on the levels of the half of the atoms that lie furthest from the defect. The atoms described are any hydroxyl's O, the nearest metal to any H on metal and, where electrons are trapped, the nearby metal or pair of metals whose spheres gain most s electrons in r²SCAN. Beside an H, those must also match the metals that hold the electrons in our DFT code. If that leaves no O or no metal, the most changed one is added, which is that within 4 Å whose 1s level the defect moves most, up or down. In, Ga and Zn count as bonded to O within 2.65, 2.35 and 2.5 Å, and to H within 2.45, 2.2 and 2.25, and H to O within 1.3. An initial-state shift can have the wrong sign beside a defect: in our first 450 or so defects, r²SCAN's hole added 0.4 to 1.0 eV at a hydroxyl, and took 0.3 to 1.0 eV from a metal with trapped electrons, 0.2 ± 0.1 from a hydride's metal and 0.1 ± 0.2 from an O beside a vacancy. Beside a charged defect that was alone, with no free carriers, the shifts would be roughly 0.2 eV higher for each positive charge and lower for each negative one, which can be 100% of them, and that isn't added. The few drawn atoms leave the zero of the shifts with a hole unsure by about 0.04 eV, or 8% of a shift of 0.5 eV. In five defects' cells, a cutoff of 600 eV or four k-points moved r²SCAN's shifts by at most 0.01 eV, or 2% of their mean size. Between gases, such shifts were within about 5% of those of PySCF with all electrons, though each metal had only two or three gases. No larger cell was tried, and no second code has repeated a film. Against hydroxyls' measured O 1s shifts in eight crystalline hydroxides and oxyhydroxides, r²SCAN's were 14% (0.16 eV) off on average, mostly too small, which passes our bar of 25%. LAK's and HSE06's were 12% off. In amorphous InGaZnO₄, ZnGa₂O₄ and ZnAl₂O₄, seven separations of O 1s from a metal's line, less the same in that metal's own oxide, were 92% (0.23 eV) off in r²SCAN, which misses that bar, though the sources themselves scatter by 0.1 to 0.3 eV. The shifts of metal–metal bonds in GaSe and InSe had the right sign and were 33% too small, but are too few for a test. No shift at a vacancy or a hydride was checked. Sites with no such form, which can be most of them, give no value. Two sites that lead to one form count once, and a quantity is over those that have it in all its methods. The methods share their atoms, so they can agree on a difference that is only the sample's scatter."], "members": [{"member": "In:Ga:Zn = 2:0:1, cooled at 30 K/ps", "note": "Over 17 values, with a standard error of about 0.06. In 6, the form leaves a lasting rearrangement of the film. In 3, the form relaxes to another structure in HSE06. In 1, the form lies over another that a wider search found at its site.", "r²SCAN": 0.08, "LAK": 0.06, "HSE06": 0.08}, {"member": "In:Ga:Zn = 2:1:1, cooled at 10 K/ps", "note": "Over 9 values, with a standard error of about 0.07. In 3, the form leaves a lasting rearrangement of the film.", "r²SCAN": 0.14, "LAK": 0.14, "HSE06": 0.14}], "agreement": {"margin": 0.11, "all methods": {"on_each_member's_sign": {"agree": 1, "disagree": 0, "too_close_to_tell": 1}, "on_each_pair's_order": {"agree": 0, "disagree": 0, "too_close_to_tell": 1}}, "LAK against r²SCAN": {"on_each_member's_sign": {"agree": 1, "disagree": 0, "too_close_to_tell": 1}, "on_each_pair's_order": {"agree": 0, "disagree": 0, "too_close_to_tell": 1}, "mean_difference": -0.01, "mean_absolute_difference_as_percent_of_the_mean_size": 9.1, "mean_absolute_difference_in_changes_between_members_as_percent_of_their_mean_size": null}, "HSE06 against r²SCAN": {"on_each_member's_sign": {"agree": 1, "disagree": 0, "too_close_to_tell": 1}, "on_each_pair's_order": {"agree": 0, "disagree": 0, "too_close_to_tell": 1}, "mean_difference": 0.0, "mean_absolute_difference_as_percent_of_the_mean_size": 0.0, "mean_absolute_difference_in_changes_between_members_as_percent_of_their_mean_size": null}}}, {"quantity": "the mean over a film of the In 3d shift of the nearest metal to an H on metal at charge −1 (with two electrons trapped on metals), with the hole, in eV", "methods_and_checks": ["Plane-wave PAW DFT in VASP 6.6.1, with the potentials In_d, Ga_d_GW, Zn, O and H, at 450 eV, in a periodic amorphous cell of about 72 metal atoms, made self-consistent at the one k-point (¼, ¼, ¼). Each run begins with a rough one in PBEsol, which in a charged cell gives a BRMIX warning, as it starts from neutral atoms. Every run is a single point at a structure that r²SCAN relaxed in our DFT code, in a cell that a learned potential had quenched. A defect's structure is a minimum from a search about one site. It needn't be the lowest there, nor its charge the stable one. The cell has one defect for about 100 O, and a uniform background cancels any charge. Its O are matched to the perfect film's by the least movement, which also names any vacant site, and a distance from the defect is from the nearest of that site and its H. r²SCAN and LAK are meta-GGAs, and HSE06 is a screened hybrid. A shift is a core electron's binding energy, as XPS sees it, less its element's mean in the perfect cell. An initial-state shift has no hole, and is that of the depth of r²SCAN's 1s level, for the metals too. A shift with the hole comes from the cost in total energy of taking an electron from one atom's O 1s, In 3d, Ga 2p or Zn 2p shell and out of the cell, while the valence electrons relax, without spin, and the atoms and the other core electrons are held. That cost less the 1s level's depth is set against its mean over eight O, or two atoms of that metal, drawn at random from the perfect cell, and the difference is added to the initial-state shift. A defect's cell is aligned with the perfect one on the levels of the half of the atoms that lie furthest from the defect. The atoms described are any hydroxyl's O, the nearest metal to any H on metal and, where electrons are trapped, the nearby metal or pair of metals whose spheres gain most s electrons in r²SCAN. Beside an H, those must also match the metals that hold the electrons in our DFT code. If that leaves no O or no metal, the most changed one is added, which is that within 4 Å whose 1s level the defect moves most, up or down. In, Ga and Zn count as bonded to O within 2.65, 2.35 and 2.5 Å, and to H within 2.45, 2.2 and 2.25, and H to O within 1.3. An initial-state shift can have the wrong sign beside a defect: in our first 450 or so defects, r²SCAN's hole added 0.4 to 1.0 eV at a hydroxyl, and took 0.3 to 1.0 eV from a metal with trapped electrons, 0.2 ± 0.1 from a hydride's metal and 0.1 ± 0.2 from an O beside a vacancy. Beside a charged defect that was alone, with no free carriers, the shifts would be roughly 0.2 eV higher for each positive charge and lower for each negative one, which can be 100% of them, and that isn't added. The few drawn atoms leave the zero of the shifts with a hole unsure by about 0.04 eV, or 8% of a shift of 0.5 eV. In five defects' cells, a cutoff of 600 eV or four k-points moved r²SCAN's shifts by at most 0.01 eV, or 2% of their mean size. Between gases, such shifts were within about 5% of those of PySCF with all electrons, though each metal had only two or three gases. No larger cell was tried, and no second code has repeated a film. Against hydroxyls' measured O 1s shifts in eight crystalline hydroxides and oxyhydroxides, r²SCAN's were 14% (0.16 eV) off on average, mostly too small, which passes our bar of 25%. LAK's and HSE06's were 12% off. In amorphous InGaZnO₄, ZnGa₂O₄ and ZnAl₂O₄, seven separations of O 1s from a metal's line, less the same in that metal's own oxide, were 92% (0.23 eV) off in r²SCAN, which misses that bar, though the sources themselves scatter by 0.1 to 0.3 eV. The shifts of metal–metal bonds in GaSe and InSe had the right sign and were 33% too small, but are too few for a test. No shift at a vacancy or a hydride was checked. Sites with no such form, which can be most of them, give no value. Two sites that lead to one form count once, and a quantity is over those that have it in all its methods. The methods share their atoms, so they can agree on a difference that is only the sample's scatter."], "members": [{"member": "In:Ga:Zn = 2:0:1, cooled at 30 K/ps", "note": "Over 12 values, with a standard error of about 0.06. In 12, the form is shallow in r²SCAN, and may ionise in a larger cell. In 3, the form leaves a lasting rearrangement of the film. In 12, the form is of a sort that in HSE06 is almost never as stable as charge +1, except in Ga-rich films with no In. In 3, the form relaxes to another structure in HSE06. In 5, the form lies over another that a wider search found at its site.", "r²SCAN": 0.02, "LAK": 0.0, "HSE06": 0.01}, {"member": "In:Ga:Zn = 2:1:1, cooled at 10 K/ps", "note": "Over 10 values, with a standard error of about 0.06. In 7, the form is shallow in r²SCAN, and may ionise in a larger cell. In 4, the form lies over another that a wider search found at its site. In 10, the form is of a sort that in HSE06 is almost never as stable as charge +1, except in Ga-rich films with no In. In 2, the form leaves a lasting rearrangement of the film.", "r²SCAN": -0.13, "LAK": -0.13, "HSE06": -0.15}, {"member": "In:Ga:Zn = 2:3:1, cooled at 10 K/ps", "note": "Over 5 values, with a standard error of about 0.14. In 5, the form is of a sort that in HSE06 is almost never as stable as charge +1, except in Ga-rich films with no In. In 1, the form lies over another that a wider search found at its site.", "r²SCAN": -0.08, "LAK": -0.09, "HSE06": -0.09}], "agreement": {"margin": 0.19, "all methods": {"on_each_member's_sign": {"agree": 0, "disagree": 0, "too_close_to_tell": 3}, "on_each_pair's_order": {"agree": 0, "disagree": 0, "too_close_to_tell": 3}}, "LAK against r²SCAN": {"on_each_member's_sign": {"agree": 0, "disagree": 0, "too_close_to_tell": 3}, "on_each_pair's_order": {"agree": 0, "disagree": 0, "too_close_to_tell": 3}, "mean_difference": -0.01, "mean_absolute_difference_as_percent_of_the_mean_size": null, "mean_absolute_difference_in_changes_between_members_as_percent_of_their_mean_size": null}, "HSE06 against r²SCAN": {"on_each_member's_sign": {"agree": 0, "disagree": 0, "too_close_to_tell": 3}, "on_each_pair's_order": {"agree": 0, "disagree": 0, "too_close_to_tell": 3}, "mean_difference": -0.0133, "mean_absolute_difference_as_percent_of_the_mean_size": null, "mean_absolute_difference_in_changes_between_members_as_percent_of_their_mean_size": null}}}, {"quantity": "the mean over a film of the O 1s shift of the most changed O within 4 Å at charge +1, with the hole, in eV", "methods_and_checks": ["Plane-wave PAW DFT in VASP 6.6.1, with the potentials In_d, Ga_d_GW, Zn, O and H, at 450 eV, in a periodic amorphous cell of about 72 metal atoms, made self-consistent at the one k-point (¼, ¼, ¼). Each run begins with a rough one in PBEsol, which in a charged cell gives a BRMIX warning, as it starts from neutral atoms. Every run is a single point at a structure that r²SCAN relaxed in our DFT code, in a cell that a learned potential had quenched. A defect's structure is a minimum from a search about one site. It needn't be the lowest there, nor its charge the stable one. The cell has one defect for about 100 O, and a uniform background cancels any charge. Its O are matched to the perfect film's by the least movement, which also names any vacant site, and a distance from the defect is from the nearest of that site and its H. r²SCAN and LAK are meta-GGAs, and HSE06 is a screened hybrid. A shift is a core electron's binding energy, as XPS sees it, less its element's mean in the perfect cell. An initial-state shift has no hole, and is that of the depth of r²SCAN's 1s level, for the metals too. A shift with the hole comes from the cost in total energy of taking an electron from one atom's O 1s, In 3d, Ga 2p or Zn 2p shell and out of the cell, while the valence electrons relax, without spin, and the atoms and the other core electrons are held. That cost less the 1s level's depth is set against its mean over eight O, or two atoms of that metal, drawn at random from the perfect cell, and the difference is added to the initial-state shift. A defect's cell is aligned with the perfect one on the levels of the half of the atoms that lie furthest from the defect. The atoms described are any hydroxyl's O, the nearest metal to any H on metal and, where electrons are trapped, the nearby metal or pair of metals whose spheres gain most s electrons in r²SCAN. Beside an H, those must also match the metals that hold the electrons in our DFT code. If that leaves no O or no metal, the most changed one is added, which is that within 4 Å whose 1s level the defect moves most, up or down. In, Ga and Zn count as bonded to O within 2.65, 2.35 and 2.5 Å, and to H within 2.45, 2.2 and 2.25, and H to O within 1.3. An initial-state shift can have the wrong sign beside a defect: in our first 450 or so defects, r²SCAN's hole added 0.4 to 1.0 eV at a hydroxyl, and took 0.3 to 1.0 eV from a metal with trapped electrons, 0.2 ± 0.1 from a hydride's metal and 0.1 ± 0.2 from an O beside a vacancy. Beside a charged defect that was alone, with no free carriers, the shifts would be roughly 0.2 eV higher for each positive charge and lower for each negative one, which can be 100% of them, and that isn't added. The few drawn atoms leave the zero of the shifts with a hole unsure by about 0.04 eV, or 8% of a shift of 0.5 eV. In five defects' cells, a cutoff of 600 eV or four k-points moved r²SCAN's shifts by at most 0.01 eV, or 2% of their mean size. Between gases, such shifts were within about 5% of those of PySCF with all electrons, though each metal had only two or three gases. No larger cell was tried, and no second code has repeated a film. Against hydroxyls' measured O 1s shifts in eight crystalline hydroxides and oxyhydroxides, r²SCAN's were 14% (0.16 eV) off on average, mostly too small, which passes our bar of 25%. LAK's and HSE06's were 12% off. In amorphous InGaZnO₄, ZnGa₂O₄ and ZnAl₂O₄, seven separations of O 1s from a metal's line, less the same in that metal's own oxide, were 92% (0.23 eV) off in r²SCAN, which misses that bar, though the sources themselves scatter by 0.1 to 0.3 eV. The shifts of metal–metal bonds in GaSe and InSe had the right sign and were 33% too small, but are too few for a test. No shift at a vacancy or a hydride was checked. Sites with no such form, which can be most of them, give no value. Two sites that lead to one form count once, and a quantity is over those that have it in all its methods. The methods share their atoms, so they can agree on a difference that is only the sample's scatter."], "members": [{"member": "In:Ga:Zn = 2:0:1, cooled at 30 K/ps", "note": "Over 24 values, with a standard error of about 0.07. In 7, the form leaves a lasting rearrangement of the film. In 3, the form relaxes to another structure in HSE06. In 2, the form lies over another that a wider search found at its site.", "r²SCAN": 0.17, "LAK": 0.18, "HSE06": 0.18}, {"member": "In:Ga:Zn = 2:1:1, cooled at 10 K/ps", "note": "Over 24 values, with a standard error of about 0.08. In 4, the form leaves a lasting rearrangement of the film.", "r²SCAN": 0.26, "LAK": 0.26, "HSE06": 0.26}, {"member": "In:Ga:Zn = 2:3:1, cooled at 10 K/ps", "note": "Over 24 values, with a standard error of about 0.07. In 8, the form leaves a lasting rearrangement of the film.", "r²SCAN": 0.14, "LAK": 0.15, "HSE06": 0.15}], "agreement": {"margin": 0.11, "all methods": {"on_each_member's_sign": {"agree": 3, "disagree": 0}, "on_each_pair's_order": {"agree": 0, "disagree": 0, "too_close_to_tell": 3}}, "LAK against r²SCAN": {"on_each_member's_sign": {"agree": 3, "disagree": 0}, "on_each_pair's_order": {"agree": 0, "disagree": 0, "too_close_to_tell": 3}, "mean_difference": 0.00667, "mean_absolute_difference_as_percent_of_the_mean_size": 3.5, "mean_absolute_difference_in_changes_between_members_as_percent_of_their_mean_size": null}, "HSE06 against r²SCAN": {"on_each_member's_sign": {"agree": 3, "disagree": 0}, "on_each_pair's_order": {"agree": 0, "disagree": 0, "too_close_to_tell": 3}, "mean_difference": 0.00667, "mean_absolute_difference_as_percent_of_the_mean_size": 3.5, "mean_absolute_difference_in_changes_between_members_as_percent_of_their_mean_size": null}}}, {"quantity": "the mean over a film of the O 1s shift of the most changed O within 4 Å at charge −1 (with two electrons trapped on metals), with the hole, in eV", "methods_and_checks": ["Plane-wave PAW DFT in VASP 6.6.1, with the potentials In_d, Ga_d_GW, Zn, O and H, at 450 eV, in a periodic amorphous cell of about 72 metal atoms, made self-consistent at the one k-point (¼, ¼, ¼). Each run begins with a rough one in PBEsol, which in a charged cell gives a BRMIX warning, as it starts from neutral atoms. Every run is a single point at a structure that r²SCAN relaxed in our DFT code, in a cell that a learned potential had quenched. A defect's structure is a minimum from a search about one site. It needn't be the lowest there, nor its charge the stable one. The cell has one defect for about 100 O, and a uniform background cancels any charge. Its O are matched to the perfect film's by the least movement, which also names any vacant site, and a distance from the defect is from the nearest of that site and its H. r²SCAN and LAK are meta-GGAs, and HSE06 is a screened hybrid. A shift is a core electron's binding energy, as XPS sees it, less its element's mean in the perfect cell. An initial-state shift has no hole, and is that of the depth of r²SCAN's 1s level, for the metals too. A shift with the hole comes from the cost in total energy of taking an electron from one atom's O 1s, In 3d, Ga 2p or Zn 2p shell and out of the cell, while the valence electrons relax, without spin, and the atoms and the other core electrons are held. That cost less the 1s level's depth is set against its mean over eight O, or two atoms of that metal, drawn at random from the perfect cell, and the difference is added to the initial-state shift. A defect's cell is aligned with the perfect one on the levels of the half of the atoms that lie furthest from the defect. The atoms described are any hydroxyl's O, the nearest metal to any H on metal and, where electrons are trapped, the nearby metal or pair of metals whose spheres gain most s electrons in r²SCAN. Beside an H, those must also match the metals that hold the electrons in our DFT code. If that leaves no O or no metal, the most changed one is added, which is that within 4 Å whose 1s level the defect moves most, up or down. In, Ga and Zn count as bonded to O within 2.65, 2.35 and 2.5 Å, and to H within 2.45, 2.2 and 2.25, and H to O within 1.3. An initial-state shift can have the wrong sign beside a defect: in our first 450 or so defects, r²SCAN's hole added 0.4 to 1.0 eV at a hydroxyl, and took 0.3 to 1.0 eV from a metal with trapped electrons, 0.2 ± 0.1 from a hydride's metal and 0.1 ± 0.2 from an O beside a vacancy. Beside a charged defect that was alone, with no free carriers, the shifts would be roughly 0.2 eV higher for each positive charge and lower for each negative one, which can be 100% of them, and that isn't added. The few drawn atoms leave the zero of the shifts with a hole unsure by about 0.04 eV, or 8% of a shift of 0.5 eV. In five defects' cells, a cutoff of 600 eV or four k-points moved r²SCAN's shifts by at most 0.01 eV, or 2% of their mean size. Between gases, such shifts were within about 5% of those of PySCF with all electrons, though each metal had only two or three gases. No larger cell was tried, and no second code has repeated a film. Against hydroxyls' measured O 1s shifts in eight crystalline hydroxides and oxyhydroxides, r²SCAN's were 14% (0.16 eV) off on average, mostly too small, which passes our bar of 25%. LAK's and HSE06's were 12% off. In amorphous InGaZnO₄, ZnGa₂O₄ and ZnAl₂O₄, seven separations of O 1s from a metal's line, less the same in that metal's own oxide, were 92% (0.23 eV) off in r²SCAN, which misses that bar, though the sources themselves scatter by 0.1 to 0.3 eV. The shifts of metal–metal bonds in GaSe and InSe had the right sign and were 33% too small, but are too few for a test. No shift at a vacancy or a hydride was checked. Sites with no such form, which can be most of them, give no value. Two sites that lead to one form count once, and a quantity is over those that have it in all its methods. The methods share their atoms, so they can agree on a difference that is only the sample's scatter."], "members": [{"member": "In:Ga:Zn = 2:0:1, cooled at 30 K/ps", "note": "Over 22 values, with a standard error of about 0.09. In 20, the form is shallow in r²SCAN, and may ionise in a larger cell. In 7, the form leaves a lasting rearrangement of the film. In 22, the form is of a sort that in HSE06 is almost never as stable as charge +1, except in Ga-rich films with no In. In 6, the form relaxes to another structure in HSE06. In 12, the form lies over another that a wider search found at its site.", "r²SCAN": -0.32, "LAK": -0.33, "HSE06": -0.34}, {"member": "In:Ga:Zn = 2:1:1, cooled at 10 K/ps", "note": "Over 34 values, with a standard error of about 0.08. In 26, the form is shallow in r²SCAN, and may ionise in a larger cell. In 21, the form lies over another that a wider search found at its site. In 34, the form is of a sort that in HSE06 is almost never as stable as charge +1, except in Ga-rich films with no In. In 6, the form leaves a lasting rearrangement of the film. In 3, the form relaxes to another structure in HSE06.", "r²SCAN": -0.25, "LAK": -0.27, "HSE06": -0.27}, {"member": "In:Ga:Zn = 2:3:1, cooled at 10 K/ps", "note": "Over 30 values, with a standard error of about 0.10. In 14, the form is shallow in r²SCAN, and may ionise in a larger cell. In 14, the form lies over another that a wider search found at its site. In 30, the form is of a sort that in HSE06 is almost never as stable as charge +1, except in Ga-rich films with no In. In 5, the form leaves a lasting rearrangement of the film. In 1, the form relaxes to another structure in HSE06.", "r²SCAN": -0.3, "LAK": -0.32, "HSE06": -0.32}], "agreement": {"margin": 0.14, "all methods": {"on_each_member's_sign": {"agree": 3, "disagree": 0}, "on_each_pair's_order": {"agree": 0, "disagree": 0, "too_close_to_tell": 3}}, "LAK against r²SCAN": {"on_each_member's_sign": {"agree": 3, "disagree": 0}, "on_each_pair's_order": {"agree": 0, "disagree": 0, "too_close_to_tell": 3}, "mean_difference": -0.0167, "mean_absolute_difference_as_percent_of_the_mean_size": 5.7, "mean_absolute_difference_in_changes_between_members_as_percent_of_their_mean_size": null}, "HSE06 against r²SCAN": {"on_each_member's_sign": {"agree": 3, "disagree": 0}, "on_each_pair's_order": {"agree": 0, "disagree": 0, "too_close_to_tell": 3}, "mean_difference": -0.02, "mean_absolute_difference_as_percent_of_the_mean_size": 6.9, "mean_absolute_difference_in_changes_between_members_as_percent_of_their_mean_size": null}}}, {"quantity": "the mean over a film of the Zn 2p shift of a metal with a share of the trapped electrons at charge −1 (with two electrons trapped on metals), with the hole, in eV", "methods_and_checks": ["Plane-wave PAW DFT in VASP 6.6.1, with the potentials In_d, Ga_d_GW, Zn, O and H, at 450 eV, in a periodic amorphous cell of about 72 metal atoms, made self-consistent at the one k-point (¼, ¼, ¼). Each run begins with a rough one in PBEsol, which in a charged cell gives a BRMIX warning, as it starts from neutral atoms. Every run is a single point at a structure that r²SCAN relaxed in our DFT code, in a cell that a learned potential had quenched. A defect's structure is a minimum from a search about one site. It needn't be the lowest there, nor its charge the stable one. The cell has one defect for about 100 O, and a uniform background cancels any charge. Its O are matched to the perfect film's by the least movement, which also names any vacant site, and a distance from the defect is from the nearest of that site and its H. r²SCAN and LAK are meta-GGAs, and HSE06 is a screened hybrid. A shift is a core electron's binding energy, as XPS sees it, less its element's mean in the perfect cell. An initial-state shift has no hole, and is that of the depth of r²SCAN's 1s level, for the metals too. A shift with the hole comes from the cost in total energy of taking an electron from one atom's O 1s, In 3d, Ga 2p or Zn 2p shell and out of the cell, while the valence electrons relax, without spin, and the atoms and the other core electrons are held. That cost less the 1s level's depth is set against its mean over eight O, or two atoms of that metal, drawn at random from the perfect cell, and the difference is added to the initial-state shift. A defect's cell is aligned with the perfect one on the levels of the half of the atoms that lie furthest from the defect. The atoms described are any hydroxyl's O, the nearest metal to any H on metal and, where electrons are trapped, the nearby metal or pair of metals whose spheres gain most s electrons in r²SCAN. Beside an H, those must also match the metals that hold the electrons in our DFT code. If that leaves no O or no metal, the most changed one is added, which is that within 4 Å whose 1s level the defect moves most, up or down. In, Ga and Zn count as bonded to O within 2.65, 2.35 and 2.5 Å, and to H within 2.45, 2.2 and 2.25, and H to O within 1.3. An initial-state shift can have the wrong sign beside a defect: in our first 450 or so defects, r²SCAN's hole added 0.4 to 1.0 eV at a hydroxyl, and took 0.3 to 1.0 eV from a metal with trapped electrons, 0.2 ± 0.1 from a hydride's metal and 0.1 ± 0.2 from an O beside a vacancy. Beside a charged defect that was alone, with no free carriers, the shifts would be roughly 0.2 eV higher for each positive charge and lower for each negative one, which can be 100% of them, and that isn't added. The few drawn atoms leave the zero of the shifts with a hole unsure by about 0.04 eV, or 8% of a shift of 0.5 eV. In five defects' cells, a cutoff of 600 eV or four k-points moved r²SCAN's shifts by at most 0.01 eV, or 2% of their mean size. Between gases, such shifts were within about 5% of those of PySCF with all electrons, though each metal had only two or three gases. No larger cell was tried, and no second code has repeated a film. Against hydroxyls' measured O 1s shifts in eight crystalline hydroxides and oxyhydroxides, r²SCAN's were 14% (0.16 eV) off on average, mostly too small, which passes our bar of 25%. LAK's and HSE06's were 12% off. In amorphous InGaZnO₄, ZnGa₂O₄ and ZnAl₂O₄, seven separations of O 1s from a metal's line, less the same in that metal's own oxide, were 92% (0.23 eV) off in r²SCAN, which misses that bar, though the sources themselves scatter by 0.1 to 0.3 eV. The shifts of metal–metal bonds in GaSe and InSe had the right sign and were 33% too small, but are too few for a test. No shift at a vacancy or a hydride was checked. Sites with no such form, which can be most of them, give no value. Two sites that lead to one form count once, and a quantity is over those that have it in all its methods. The methods share their atoms, so they can agree on a difference that is only the sample's scatter."], "members": [{"member": "In:Ga:Zn = 2:0:1, cooled at 30 K/ps", "note": "Over 5 values, with a standard error of about 0.12. In 5, the form is shallow in r²SCAN, and may ionise in a larger cell. In 5, the form is of a sort that in HSE06 is almost never as stable as charge +1, except in Ga-rich films with no In. In 1, the form relaxes to another structure in HSE06. In 4, the form lies over another that a wider search found at its site. In 1, the form leaves a lasting rearrangement of the film.", "r²SCAN": -0.08, "LAK": -0.15, "HSE06": -0.18}, {"member": "In:Ga:Zn = 2:1:1, cooled at 10 K/ps", "note": "Over 5 values, with a standard error of about 0.12. In 4, the form is shallow in r²SCAN, and may ionise in a larger cell. In 2, the form leaves a lasting rearrangement of the film. In 4, the form lies over another that a wider search found at its site. In 5, the form is of a sort that in HSE06 is almost never as stable as charge +1, except in Ga-rich films with no In. In 1, the form relaxes to another structure in HSE06.", "r²SCAN": 0.2, "LAK": 0.16, "HSE06": 0.15}], "agreement": {"margin": 0.17, "all methods": {"on_each_member's_sign": {"agree": 0, "disagree": 0, "too_close_to_tell": 2}, "on_each_pair's_order": {"agree": 1, "disagree": 0}}, "LAK against r²SCAN": {"on_each_member's_sign": {"agree": 0, "disagree": 0, "too_close_to_tell": 2}, "on_each_pair's_order": {"agree": 1, "disagree": 0}, "mean_difference": -0.055, "mean_absolute_difference_as_percent_of_the_mean_size": null, "mean_absolute_difference_in_changes_between_members_as_percent_of_their_mean_size": 10.7}, "HSE06 against r²SCAN": {"on_each_member's_sign": {"agree": 0, "disagree": 0, "too_close_to_tell": 2}, "on_each_pair's_order": {"agree": 1, "disagree": 0}, "mean_difference": -0.075, "mean_absolute_difference_as_percent_of_the_mean_size": null, "mean_absolute_difference_in_changes_between_members_as_percent_of_their_mean_size": 17.9}}}, {"quantity": "the mean over a film of the Zn 2p shift of the nearest metal to an H on metal at charge +1, with the hole, in eV", "methods_and_checks": ["Plane-wave PAW DFT in VASP 6.6.1, with the potentials In_d, Ga_d_GW, Zn, O and H, at 450 eV, in a periodic amorphous cell of about 72 metal atoms, made self-consistent at the one k-point (¼, ¼, ¼). Each run begins with a rough one in PBEsol, which in a charged cell gives a BRMIX warning, as it starts from neutral atoms. Every run is a single point at a structure that r²SCAN relaxed in our DFT code, in a cell that a learned potential had quenched. A defect's structure is a minimum from a search about one site. It needn't be the lowest there, nor its charge the stable one. The cell has one defect for about 100 O, and a uniform background cancels any charge. Its O are matched to the perfect film's by the least movement, which also names any vacant site, and a distance from the defect is from the nearest of that site and its H. r²SCAN and LAK are meta-GGAs, and HSE06 is a screened hybrid. A shift is a core electron's binding energy, as XPS sees it, less its element's mean in the perfect cell. An initial-state shift has no hole, and is that of the depth of r²SCAN's 1s level, for the metals too. A shift with the hole comes from the cost in total energy of taking an electron from one atom's O 1s, In 3d, Ga 2p or Zn 2p shell and out of the cell, while the valence electrons relax, without spin, and the atoms and the other core electrons are held. That cost less the 1s level's depth is set against its mean over eight O, or two atoms of that metal, drawn at random from the perfect cell, and the difference is added to the initial-state shift. A defect's cell is aligned with the perfect one on the levels of the half of the atoms that lie furthest from the defect. The atoms described are any hydroxyl's O, the nearest metal to any H on metal and, where electrons are trapped, the nearby metal or pair of metals whose spheres gain most s electrons in r²SCAN. Beside an H, those must also match the metals that hold the electrons in our DFT code. If that leaves no O or no metal, the most changed one is added, which is that within 4 Å whose 1s level the defect moves most, up or down. In, Ga and Zn count as bonded to O within 2.65, 2.35 and 2.5 Å, and to H within 2.45, 2.2 and 2.25, and H to O within 1.3. An initial-state shift can have the wrong sign beside a defect: in our first 450 or so defects, r²SCAN's hole added 0.4 to 1.0 eV at a hydroxyl, and took 0.3 to 1.0 eV from a metal with trapped electrons, 0.2 ± 0.1 from a hydride's metal and 0.1 ± 0.2 from an O beside a vacancy. Beside a charged defect that was alone, with no free carriers, the shifts would be roughly 0.2 eV higher for each positive charge and lower for each negative one, which can be 100% of them, and that isn't added. The few drawn atoms leave the zero of the shifts with a hole unsure by about 0.04 eV, or 8% of a shift of 0.5 eV. In five defects' cells, a cutoff of 600 eV or four k-points moved r²SCAN's shifts by at most 0.01 eV, or 2% of their mean size. Between gases, such shifts were within about 5% of those of PySCF with all electrons, though each metal had only two or three gases. No larger cell was tried, and no second code has repeated a film. Against hydroxyls' measured O 1s shifts in eight crystalline hydroxides and oxyhydroxides, r²SCAN's were 14% (0.16 eV) off on average, mostly too small, which passes our bar of 25%. LAK's and HSE06's were 12% off. In amorphous InGaZnO₄, ZnGa₂O₄ and ZnAl₂O₄, seven separations of O 1s from a metal's line, less the same in that metal's own oxide, were 92% (0.23 eV) off in r²SCAN, which misses that bar, though the sources themselves scatter by 0.1 to 0.3 eV. The shifts of metal–metal bonds in GaSe and InSe had the right sign and were 33% too small, but are too few for a test. No shift at a vacancy or a hydride was checked. Sites with no such form, which can be most of them, give no value. Two sites that lead to one form count once, and a quantity is over those that have it in all its methods. The methods share their atoms, so they can agree on a difference that is only the sample's scatter."], "members": [{"member": "In:Ga:Zn = 2:0:1, cooled at 30 K/ps", "note": "Over 7 values, with a standard error of about 0.10. In 1, the form leaves a lasting rearrangement of the film. In 1, the form lies over another that a wider search found at its site.", "r²SCAN": 0.35, "LAK": 0.35, "HSE06": 0.37}, {"member": "In:Ga:Zn = 2:1:1, cooled at 10 K/ps", "note": "Over 7 values, with a standard error of about 0.09. In 1, the form leaves a lasting rearrangement of the film.", "r²SCAN": 0.42, "LAK": 0.44, "HSE06": 0.43}], "agreement": {"margin": 0.14, "all methods": {"on_each_member's_sign": {"agree": 2, "disagree": 0}, "on_each_pair's_order": {"agree": 0, "disagree": 0, "too_close_to_tell": 1}}, "LAK against r²SCAN": {"on_each_member's_sign": {"agree": 2, "disagree": 0}, "on_each_pair's_order": {"agree": 0, "disagree": 0, "too_close_to_tell": 1}, "mean_difference": 0.01, "mean_absolute_difference_as_percent_of_the_mean_size": 2.6, "mean_absolute_difference_in_changes_between_members_as_percent_of_their_mean_size": null}, "HSE06 against r²SCAN": {"on_each_member's_sign": {"agree": 2, "disagree": 0}, "on_each_pair's_order": {"agree": 0, "disagree": 0, "too_close_to_tell": 1}, "mean_difference": 0.015, "mean_absolute_difference_as_percent_of_the_mean_size": 3.9, "mean_absolute_difference_in_changes_between_members_as_percent_of_their_mean_size": null}}}, {"quantity": "the mean over a film of the Zn 2p shift of the nearest metal to an H on metal at charge −1 (with two electrons trapped on metals), with the hole, in eV", "methods_and_checks": ["Plane-wave PAW DFT in VASP 6.6.1, with the potentials In_d, Ga_d_GW, Zn, O and H, at 450 eV, in a periodic amorphous cell of about 72 metal atoms, made self-consistent at the one k-point (¼, ¼, ¼). Each run begins with a rough one in PBEsol, which in a charged cell gives a BRMIX warning, as it starts from neutral atoms. Every run is a single point at a structure that r²SCAN relaxed in our DFT code, in a cell that a learned potential had quenched. A defect's structure is a minimum from a search about one site. It needn't be the lowest there, nor its charge the stable one. The cell has one defect for about 100 O, and a uniform background cancels any charge. Its O are matched to the perfect film's by the least movement, which also names any vacant site, and a distance from the defect is from the nearest of that site and its H. r²SCAN and LAK are meta-GGAs, and HSE06 is a screened hybrid. A shift is a core electron's binding energy, as XPS sees it, less its element's mean in the perfect cell. An initial-state shift has no hole, and is that of the depth of r²SCAN's 1s level, for the metals too. A shift with the hole comes from the cost in total energy of taking an electron from one atom's O 1s, In 3d, Ga 2p or Zn 2p shell and out of the cell, while the valence electrons relax, without spin, and the atoms and the other core electrons are held. That cost less the 1s level's depth is set against its mean over eight O, or two atoms of that metal, drawn at random from the perfect cell, and the difference is added to the initial-state shift. A defect's cell is aligned with the perfect one on the levels of the half of the atoms that lie furthest from the defect. The atoms described are any hydroxyl's O, the nearest metal to any H on metal and, where electrons are trapped, the nearby metal or pair of metals whose spheres gain most s electrons in r²SCAN. Beside an H, those must also match the metals that hold the electrons in our DFT code. If that leaves no O or no metal, the most changed one is added, which is that within 4 Å whose 1s level the defect moves most, up or down. In, Ga and Zn count as bonded to O within 2.65, 2.35 and 2.5 Å, and to H within 2.45, 2.2 and 2.25, and H to O within 1.3. An initial-state shift can have the wrong sign beside a defect: in our first 450 or so defects, r²SCAN's hole added 0.4 to 1.0 eV at a hydroxyl, and took 0.3 to 1.0 eV from a metal with trapped electrons, 0.2 ± 0.1 from a hydride's metal and 0.1 ± 0.2 from an O beside a vacancy. Beside a charged defect that was alone, with no free carriers, the shifts would be roughly 0.2 eV higher for each positive charge and lower for each negative one, which can be 100% of them, and that isn't added. The few drawn atoms leave the zero of the shifts with a hole unsure by about 0.04 eV, or 8% of a shift of 0.5 eV. In five defects' cells, a cutoff of 600 eV or four k-points moved r²SCAN's shifts by at most 0.01 eV, or 2% of their mean size. Between gases, such shifts were within about 5% of those of PySCF with all electrons, though each metal had only two or three gases. No larger cell was tried, and no second code has repeated a film. Against hydroxyls' measured O 1s shifts in eight crystalline hydroxides and oxyhydroxides, r²SCAN's were 14% (0.16 eV) off on average, mostly too small, which passes our bar of 25%. LAK's and HSE06's were 12% off. In amorphous InGaZnO₄, ZnGa₂O₄ and ZnAl₂O₄, seven separations of O 1s from a metal's line, less the same in that metal's own oxide, were 92% (0.23 eV) off in r²SCAN, which misses that bar, though the sources themselves scatter by 0.1 to 0.3 eV. The shifts of metal–metal bonds in GaSe and InSe had the right sign and were 33% too small, but are too few for a test. No shift at a vacancy or a hydride was checked. Sites with no such form, which can be most of them, give no value. Two sites that lead to one form count once, and a quantity is over those that have it in all its methods. The methods share their atoms, so they can agree on a difference that is only the sample's scatter."], "members": [{"member": "In:Ga:Zn = 2:0:1, cooled at 30 K/ps", "note": "Over 8 values, with a standard error of about 0.04. In 6, the form is shallow in r²SCAN, and may ionise in a larger cell. In 8, the form is of a sort that in HSE06 is almost never as stable as charge +1, except in Ga-rich films with no In. In 3, the form relaxes to another structure in HSE06. In 5, the form lies over another that a wider search found at its site. In 3, the form leaves a lasting rearrangement of the film.", "r²SCAN": 0.23, "LAK": 0.21, "HSE06": 0.22}, {"member": "In:Ga:Zn = 2:1:1, cooled at 10 K/ps", "note": "Over 13 values, with a standard error of about 0.08. In 9, the form is shallow in r²SCAN, and may ionise in a larger cell. In 13, the form is of a sort that in HSE06 is almost never as stable as charge +1, except in Ga-rich films with no In. In 2, the form leaves a lasting rearrangement of the film. In 8, the form lies over another that a wider search found at its site.", "r²SCAN": 0.01, "LAK": -0.01, "HSE06": -0.01}, {"member": "In:Ga:Zn = 2:3:1, cooled at 10 K/ps", "note": "Over 4 values, with a standard error of about 0.19. In 4, the form is of a sort that in HSE06 is almost never as stable as charge +1, except in Ga-rich films with no In. In 2, the form is shallow in r²SCAN, and may ionise in a larger cell. In 1, the form lies over another that a wider search found at its site. In 1, the form leaves a lasting rearrangement of the film.", "r²SCAN": -0.03, "LAK": -0.06, "HSE06": -0.07}], "agreement": {"margin": 0.28, "all methods": {"on_each_member's_sign": {"agree": 0, "disagree": 0, "too_close_to_tell": 3}, "on_each_pair's_order": {"agree": 0, "disagree": 0, "too_close_to_tell": 3}}, "LAK against r²SCAN": {"on_each_member's_sign": {"agree": 0, "disagree": 0, "too_close_to_tell": 3}, "on_each_pair's_order": {"agree": 0, "disagree": 0, "too_close_to_tell": 3}, "mean_difference": -0.0233, "mean_absolute_difference_as_percent_of_the_mean_size": null, "mean_absolute_difference_in_changes_between_members_as_percent_of_their_mean_size": null}, "HSE06 against r²SCAN": {"on_each_member's_sign": {"agree": 0, "disagree": 0, "too_close_to_tell": 3}, "on_each_pair's_order": {"agree": 0, "disagree": 0, "too_close_to_tell": 3}, "mean_difference": -0.0233, "mean_absolute_difference_as_percent_of_the_mean_size": null, "mean_absolute_difference_in_changes_between_members_as_percent_of_their_mean_size": null}}}, {"quantity": "the mean over a film of the change from the perfect film in the mean initial-state shift of the O within 4 Å of the defect at charge +1, in eV", "methods_and_checks": ["Plane-wave PAW DFT in VASP 6.6.1, with the potentials In_d, Ga_d_GW, Zn, O and H, at 450 eV, in a periodic amorphous cell of about 72 metal atoms, made self-consistent at the one k-point (¼, ¼, ¼). Each run begins with a rough one in PBEsol, which in a charged cell gives a BRMIX warning, as it starts from neutral atoms. Every run is a single point at a structure that r²SCAN relaxed in our DFT code, in a cell that a learned potential had quenched. A defect's structure is a minimum from a search about one site. It needn't be the lowest there, nor its charge the stable one. The cell has one defect for about 100 O, and a uniform background cancels any charge. Its O are matched to the perfect film's by the least movement, which also names any vacant site, and a distance from the defect is from the nearest of that site and its H. r²SCAN and LAK are meta-GGAs, and HSE06 is a screened hybrid. A shift is a core electron's binding energy, as XPS sees it, less its element's mean in the perfect cell. An initial-state shift has no hole, and is that of the depth of r²SCAN's 1s level, for the metals too. A shift with the hole comes from the cost in total energy of taking an electron from one atom's O 1s, In 3d, Ga 2p or Zn 2p shell and out of the cell, while the valence electrons relax, without spin, and the atoms and the other core electrons are held. That cost less the 1s level's depth is set against its mean over eight O, or two atoms of that metal, drawn at random from the perfect cell, and the difference is added to the initial-state shift. A defect's cell is aligned with the perfect one on the levels of the half of the atoms that lie furthest from the defect. The atoms described are any hydroxyl's O, the nearest metal to any H on metal and, where electrons are trapped, the nearby metal or pair of metals whose spheres gain most s electrons in r²SCAN. Beside an H, those must also match the metals that hold the electrons in our DFT code. If that leaves no O or no metal, the most changed one is added, which is that within 4 Å whose 1s level the defect moves most, up or down. In, Ga and Zn count as bonded to O within 2.65, 2.35 and 2.5 Å, and to H within 2.45, 2.2 and 2.25, and H to O within 1.3. An initial-state shift can have the wrong sign beside a defect: in our first 450 or so defects, r²SCAN's hole added 0.4 to 1.0 eV at a hydroxyl, and took 0.3 to 1.0 eV from a metal with trapped electrons, 0.2 ± 0.1 from a hydride's metal and 0.1 ± 0.2 from an O beside a vacancy. Beside a charged defect that was alone, with no free carriers, the shifts would be roughly 0.2 eV higher for each positive charge and lower for each negative one, which can be 100% of them, and that isn't added. The few drawn atoms leave the zero of the shifts with a hole unsure by about 0.04 eV, or 8% of a shift of 0.5 eV. In five defects' cells, a cutoff of 600 eV or four k-points moved r²SCAN's shifts by at most 0.01 eV, or 2% of their mean size. Between gases, such shifts were within about 5% of those of PySCF with all electrons, though each metal had only two or three gases. No larger cell was tried, and no second code has repeated a film. Against hydroxyls' measured O 1s shifts in eight crystalline hydroxides and oxyhydroxides, r²SCAN's were 14% (0.16 eV) off on average, mostly too small, which passes our bar of 25%. LAK's and HSE06's were 12% off. In amorphous InGaZnO₄, ZnGa₂O₄ and ZnAl₂O₄, seven separations of O 1s from a metal's line, less the same in that metal's own oxide, were 92% (0.23 eV) off in r²SCAN, which misses that bar, though the sources themselves scatter by 0.1 to 0.3 eV. The shifts of metal–metal bonds in GaSe and InSe had the right sign and were 33% too small, but are too few for a test. No shift at a vacancy or a hydride was checked. Sites with no such form, which can be most of them, give no value. Two sites that lead to one form count once, and a quantity is over those that have it in all its methods. The methods share their atoms, so they can agree on a difference that is only the sample's scatter."], "members": [{"member": "In:Ga:Zn = 2:0:1, cooled at 30 K/ps", "note": "Over 24 values, with a standard error of about 0.02. In 7, the form leaves a lasting rearrangement of the film. In 3, the form relaxes to another structure in HSE06. In 2, the form lies over another that a wider search found at its site.", "r²SCAN": 0.07}, {"member": "In:Ga:Zn = 2:1:1, cooled at 10 K/ps", "note": "Over 24 values, with a standard error of about 0.02. In 4, the form leaves a lasting rearrangement of the film.", "r²SCAN": 0.11}, {"member": "In:Ga:Zn = 2:3:1, cooled at 10 K/ps", "note": "Over 24 values, with a standard error of about 0.03. In 8, the form leaves a lasting rearrangement of the film.", "r²SCAN": 0.09}]}, {"quantity": "the mean over a film of the change from the perfect film in the mean initial-state shift of the O within 4 Å of the defect at charge −1 (with two electrons trapped on metals), in eV", "methods_and_checks": ["Plane-wave PAW DFT in VASP 6.6.1, with the potentials In_d, Ga_d_GW, Zn, O and H, at 450 eV, in a periodic amorphous cell of about 72 metal atoms, made self-consistent at the one k-point (¼, ¼, ¼). Each run begins with a rough one in PBEsol, which in a charged cell gives a BRMIX warning, as it starts from neutral atoms. Every run is a single point at a structure that r²SCAN relaxed in our DFT code, in a cell that a learned potential had quenched. A defect's structure is a minimum from a search about one site. It needn't be the lowest there, nor its charge the stable one. The cell has one defect for about 100 O, and a uniform background cancels any charge. Its O are matched to the perfect film's by the least movement, which also names any vacant site, and a distance from the defect is from the nearest of that site and its H. r²SCAN and LAK are meta-GGAs, and HSE06 is a screened hybrid. A shift is a core electron's binding energy, as XPS sees it, less its element's mean in the perfect cell. An initial-state shift has no hole, and is that of the depth of r²SCAN's 1s level, for the metals too. A shift with the hole comes from the cost in total energy of taking an electron from one atom's O 1s, In 3d, Ga 2p or Zn 2p shell and out of the cell, while the valence electrons relax, without spin, and the atoms and the other core electrons are held. That cost less the 1s level's depth is set against its mean over eight O, or two atoms of that metal, drawn at random from the perfect cell, and the difference is added to the initial-state shift. A defect's cell is aligned with the perfect one on the levels of the half of the atoms that lie furthest from the defect. The atoms described are any hydroxyl's O, the nearest metal to any H on metal and, where electrons are trapped, the nearby metal or pair of metals whose spheres gain most s electrons in r²SCAN. Beside an H, those must also match the metals that hold the electrons in our DFT code. If that leaves no O or no metal, the most changed one is added, which is that within 4 Å whose 1s level the defect moves most, up or down. In, Ga and Zn count as bonded to O within 2.65, 2.35 and 2.5 Å, and to H within 2.45, 2.2 and 2.25, and H to O within 1.3. An initial-state shift can have the wrong sign beside a defect: in our first 450 or so defects, r²SCAN's hole added 0.4 to 1.0 eV at a hydroxyl, and took 0.3 to 1.0 eV from a metal with trapped electrons, 0.2 ± 0.1 from a hydride's metal and 0.1 ± 0.2 from an O beside a vacancy. Beside a charged defect that was alone, with no free carriers, the shifts would be roughly 0.2 eV higher for each positive charge and lower for each negative one, which can be 100% of them, and that isn't added. The few drawn atoms leave the zero of the shifts with a hole unsure by about 0.04 eV, or 8% of a shift of 0.5 eV. In five defects' cells, a cutoff of 600 eV or four k-points moved r²SCAN's shifts by at most 0.01 eV, or 2% of their mean size. Between gases, such shifts were within about 5% of those of PySCF with all electrons, though each metal had only two or three gases. No larger cell was tried, and no second code has repeated a film. Against hydroxyls' measured O 1s shifts in eight crystalline hydroxides and oxyhydroxides, r²SCAN's were 14% (0.16 eV) off on average, mostly too small, which passes our bar of 25%. LAK's and HSE06's were 12% off. In amorphous InGaZnO₄, ZnGa₂O₄ and ZnAl₂O₄, seven separations of O 1s from a metal's line, less the same in that metal's own oxide, were 92% (0.23 eV) off in r²SCAN, which misses that bar, though the sources themselves scatter by 0.1 to 0.3 eV. The shifts of metal–metal bonds in GaSe and InSe had the right sign and were 33% too small, but are too few for a test. No shift at a vacancy or a hydride was checked. Sites with no such form, which can be most of them, give no value. Two sites that lead to one form count once, and a quantity is over those that have it in all its methods. The methods share their atoms, so they can agree on a difference that is only the sample's scatter."], "members": [{"member": "In:Ga:Zn = 2:0:1, cooled at 30 K/ps", "note": "Over 22 values, with a standard error of about 0.01. In 20, the form is shallow in r²SCAN, and may ionise in a larger cell. In 7, the form leaves a lasting rearrangement of the film. In 22, the form is of a sort that in HSE06 is almost never as stable as charge +1, except in Ga-rich films with no In. In 6, the form relaxes to another structure in HSE06. In 12, the form lies over another that a wider search found at its site.", "r²SCAN": -0.01}, {"member": "In:Ga:Zn = 2:1:1, cooled at 10 K/ps", "note": "Over 34 values, with a standard error of about 0.02. In 26, the form is shallow in r²SCAN, and may ionise in a larger cell. In 21, the form lies over another that a wider search found at its site. In 34, the form is of a sort that in HSE06 is almost never as stable as charge +1, except in Ga-rich films with no In. In 6, the form leaves a lasting rearrangement of the film. In 3, the form relaxes to another structure in HSE06.", "r²SCAN": -0.06}, {"member": "In:Ga:Zn = 2:3:1, cooled at 10 K/ps", "note": "Over 30 values, with a standard error of about 0.02. In 14, the form is shallow in r²SCAN, and may ionise in a larger cell. In 14, the form lies over another that a wider search found at its site. In 30, the form is of a sort that in HSE06 is almost never as stable as charge +1, except in Ga-rich films with no In. In 5, the form leaves a lasting rearrangement of the film. In 1, the form relaxes to another structure in HSE06.", "r²SCAN": -0.05}]}, {"quantity": "the mean over a film of the change from the perfect film in the number of the cell's O with an initial-state shift of over +0.8 eV at charge +1", "methods_and_checks": ["Plane-wave PAW DFT in VASP 6.6.1, with the potentials In_d, Ga_d_GW, Zn, O and H, at 450 eV, in a periodic amorphous cell of about 72 metal atoms, made self-consistent at the one k-point (¼, ¼, ¼). Each run begins with a rough one in PBEsol, which in a charged cell gives a BRMIX warning, as it starts from neutral atoms. Every run is a single point at a structure that r²SCAN relaxed in our DFT code, in a cell that a learned potential had quenched. A defect's structure is a minimum from a search about one site. It needn't be the lowest there, nor its charge the stable one. The cell has one defect for about 100 O, and a uniform background cancels any charge. Its O are matched to the perfect film's by the least movement, which also names any vacant site, and a distance from the defect is from the nearest of that site and its H. r²SCAN and LAK are meta-GGAs, and HSE06 is a screened hybrid. A shift is a core electron's binding energy, as XPS sees it, less its element's mean in the perfect cell. An initial-state shift has no hole, and is that of the depth of r²SCAN's 1s level, for the metals too. A shift with the hole comes from the cost in total energy of taking an electron from one atom's O 1s, In 3d, Ga 2p or Zn 2p shell and out of the cell, while the valence electrons relax, without spin, and the atoms and the other core electrons are held. That cost less the 1s level's depth is set against its mean over eight O, or two atoms of that metal, drawn at random from the perfect cell, and the difference is added to the initial-state shift. A defect's cell is aligned with the perfect one on the levels of the half of the atoms that lie furthest from the defect. The atoms described are any hydroxyl's O, the nearest metal to any H on metal and, where electrons are trapped, the nearby metal or pair of metals whose spheres gain most s electrons in r²SCAN. Beside an H, those must also match the metals that hold the electrons in our DFT code. If that leaves no O or no metal, the most changed one is added, which is that within 4 Å whose 1s level the defect moves most, up or down. In, Ga and Zn count as bonded to O within 2.65, 2.35 and 2.5 Å, and to H within 2.45, 2.2 and 2.25, and H to O within 1.3. An initial-state shift can have the wrong sign beside a defect: in our first 450 or so defects, r²SCAN's hole added 0.4 to 1.0 eV at a hydroxyl, and took 0.3 to 1.0 eV from a metal with trapped electrons, 0.2 ± 0.1 from a hydride's metal and 0.1 ± 0.2 from an O beside a vacancy. Beside a charged defect that was alone, with no free carriers, the shifts would be roughly 0.2 eV higher for each positive charge and lower for each negative one, which can be 100% of them, and that isn't added. The few drawn atoms leave the zero of the shifts with a hole unsure by about 0.04 eV, or 8% of a shift of 0.5 eV. In five defects' cells, a cutoff of 600 eV or four k-points moved r²SCAN's shifts by at most 0.01 eV, or 2% of their mean size. Between gases, such shifts were within about 5% of those of PySCF with all electrons, though each metal had only two or three gases. No larger cell was tried, and no second code has repeated a film. Against hydroxyls' measured O 1s shifts in eight crystalline hydroxides and oxyhydroxides, r²SCAN's were 14% (0.16 eV) off on average, mostly too small, which passes our bar of 25%. LAK's and HSE06's were 12% off. In amorphous InGaZnO₄, ZnGa₂O₄ and ZnAl₂O₄, seven separations of O 1s from a metal's line, less the same in that metal's own oxide, were 92% (0.23 eV) off in r²SCAN, which misses that bar, though the sources themselves scatter by 0.1 to 0.3 eV. The shifts of metal–metal bonds in GaSe and InSe had the right sign and were 33% too small, but are too few for a test. No shift at a vacancy or a hydride was checked. Sites with no such form, which can be most of them, give no value. Two sites that lead to one form count once, and a quantity is over those that have it in all its methods. The methods share their atoms, so they can agree on a difference that is only the sample's scatter."], "members": [{"member": "In:Ga:Zn = 2:0:1, cooled at 30 K/ps", "note": "Over 24 values, with a standard error of about 0.12. In 7, the form leaves a lasting rearrangement of the film. In 3, the form relaxes to another structure in HSE06. In 2, the form lies over another that a wider search found at its site.", "r²SCAN": 0.21}, {"member": "In:Ga:Zn = 2:1:1, cooled at 10 K/ps", "note": "Over 24 values, with a standard error of about 0.18. In 4, the form leaves a lasting rearrangement of the film.", "r²SCAN": 0.58}, {"member": "In:Ga:Zn = 2:3:1, cooled at 10 K/ps", "note": "Over 24 values, with a standard error of about 0.19. In 8, the form leaves a lasting rearrangement of the film.", "r²SCAN": 0.17}]}, {"quantity": "the mean over a film of the change from the perfect film in the number of the cell's O with an initial-state shift of over +0.8 eV at charge −1 (with two electrons trapped on metals)", "methods_and_checks": ["Plane-wave PAW DFT in VASP 6.6.1, with the potentials In_d, Ga_d_GW, Zn, O and H, at 450 eV, in a periodic amorphous cell of about 72 metal atoms, made self-consistent at the one k-point (¼, ¼, ¼). Each run begins with a rough one in PBEsol, which in a charged cell gives a BRMIX warning, as it starts from neutral atoms. Every run is a single point at a structure that r²SCAN relaxed in our DFT code, in a cell that a learned potential had quenched. A defect's structure is a minimum from a search about one site. It needn't be the lowest there, nor its charge the stable one. The cell has one defect for about 100 O, and a uniform background cancels any charge. Its O are matched to the perfect film's by the least movement, which also names any vacant site, and a distance from the defect is from the nearest of that site and its H. r²SCAN and LAK are meta-GGAs, and HSE06 is a screened hybrid. A shift is a core electron's binding energy, as XPS sees it, less its element's mean in the perfect cell. An initial-state shift has no hole, and is that of the depth of r²SCAN's 1s level, for the metals too. A shift with the hole comes from the cost in total energy of taking an electron from one atom's O 1s, In 3d, Ga 2p or Zn 2p shell and out of the cell, while the valence electrons relax, without spin, and the atoms and the other core electrons are held. That cost less the 1s level's depth is set against its mean over eight O, or two atoms of that metal, drawn at random from the perfect cell, and the difference is added to the initial-state shift. A defect's cell is aligned with the perfect one on the levels of the half of the atoms that lie furthest from the defect. The atoms described are any hydroxyl's O, the nearest metal to any H on metal and, where electrons are trapped, the nearby metal or pair of metals whose spheres gain most s electrons in r²SCAN. Beside an H, those must also match the metals that hold the electrons in our DFT code. If that leaves no O or no metal, the most changed one is added, which is that within 4 Å whose 1s level the defect moves most, up or down. In, Ga and Zn count as bonded to O within 2.65, 2.35 and 2.5 Å, and to H within 2.45, 2.2 and 2.25, and H to O within 1.3. An initial-state shift can have the wrong sign beside a defect: in our first 450 or so defects, r²SCAN's hole added 0.4 to 1.0 eV at a hydroxyl, and took 0.3 to 1.0 eV from a metal with trapped electrons, 0.2 ± 0.1 from a hydride's metal and 0.1 ± 0.2 from an O beside a vacancy. Beside a charged defect that was alone, with no free carriers, the shifts would be roughly 0.2 eV higher for each positive charge and lower for each negative one, which can be 100% of them, and that isn't added. The few drawn atoms leave the zero of the shifts with a hole unsure by about 0.04 eV, or 8% of a shift of 0.5 eV. In five defects' cells, a cutoff of 600 eV or four k-points moved r²SCAN's shifts by at most 0.01 eV, or 2% of their mean size. Between gases, such shifts were within about 5% of those of PySCF with all electrons, though each metal had only two or three gases. No larger cell was tried, and no second code has repeated a film. Against hydroxyls' measured O 1s shifts in eight crystalline hydroxides and oxyhydroxides, r²SCAN's were 14% (0.16 eV) off on average, mostly too small, which passes our bar of 25%. LAK's and HSE06's were 12% off. In amorphous InGaZnO₄, ZnGa₂O₄ and ZnAl₂O₄, seven separations of O 1s from a metal's line, less the same in that metal's own oxide, were 92% (0.23 eV) off in r²SCAN, which misses that bar, though the sources themselves scatter by 0.1 to 0.3 eV. The shifts of metal–metal bonds in GaSe and InSe had the right sign and were 33% too small, but are too few for a test. No shift at a vacancy or a hydride was checked. Sites with no such form, which can be most of them, give no value. Two sites that lead to one form count once, and a quantity is over those that have it in all its methods. The methods share their atoms, so they can agree on a difference that is only the sample's scatter."], "members": [{"member": "In:Ga:Zn = 2:0:1, cooled at 30 K/ps", "note": "Over 22 values, with a standard error of about 0.14. In 20, the form is shallow in r²SCAN, and may ionise in a larger cell. In 7, the form leaves a lasting rearrangement of the film. In 22, the form is of a sort that in HSE06 is almost never as stable as charge +1, except in Ga-rich films with no In. In 6, the form relaxes to another structure in HSE06. In 12, the form lies over another that a wider search found at its site.", "r²SCAN": 0.09}, {"member": "In:Ga:Zn = 2:1:1, cooled at 10 K/ps", "note": "Over 34 values, with a standard error of about 0.15. In 26, the form is shallow in r²SCAN, and may ionise in a larger cell. In 21, the form lies over another that a wider search found at its site. In 34, the form is of a sort that in HSE06 is almost never as stable as charge +1, except in Ga-rich films with no In. In 6, the form leaves a lasting rearrangement of the film. In 3, the form relaxes to another structure in HSE06.", "r²SCAN": -0.03}, {"member": "In:Ga:Zn = 2:3:1, cooled at 10 K/ps", "note": "Over 30 values, with a standard error of about 0.23. In 14, the form is shallow in r²SCAN, and may ionise in a larger cell. In 14, the form lies over another that a wider search found at its site. In 30, the form is of a sort that in HSE06 is almost never as stable as charge +1, except in Ga-rich films with no In. In 5, the form leaves a lasting rearrangement of the film. In 1, the form relaxes to another structure in HSE06.", "r²SCAN": -0.33}]}, {"quantity": "the mean over a film of the Ga 2p shift of a metal with a share of the trapped electrons at charge −1 (with two electrons trapped on metals), with the hole, in eV", "methods_and_checks": ["Plane-wave PAW DFT in VASP 6.6.1, with the potentials In_d, Ga_d_GW, Zn, O and H, at 450 eV, in a periodic amorphous cell of about 72 metal atoms, made self-consistent at the one k-point (¼, ¼, ¼). Each run begins with a rough one in PBEsol, which in a charged cell gives a BRMIX warning, as it starts from neutral atoms. Every run is a single point at a structure that r²SCAN relaxed in our DFT code, in a cell that a learned potential had quenched. A defect's structure is a minimum from a search about one site. It needn't be the lowest there, nor its charge the stable one. The cell has one defect for about 100 O, and a uniform background cancels any charge. Its O are matched to the perfect film's by the least movement, which also names any vacant site, and a distance from the defect is from the nearest of that site and its H. r²SCAN and LAK are meta-GGAs, and HSE06 is a screened hybrid. A shift is a core electron's binding energy, as XPS sees it, less its element's mean in the perfect cell. An initial-state shift has no hole, and is that of the depth of r²SCAN's 1s level, for the metals too. A shift with the hole comes from the cost in total energy of taking an electron from one atom's O 1s, In 3d, Ga 2p or Zn 2p shell and out of the cell, while the valence electrons relax, without spin, and the atoms and the other core electrons are held. That cost less the 1s level's depth is set against its mean over eight O, or two atoms of that metal, drawn at random from the perfect cell, and the difference is added to the initial-state shift. A defect's cell is aligned with the perfect one on the levels of the half of the atoms that lie furthest from the defect. The atoms described are any hydroxyl's O, the nearest metal to any H on metal and, where electrons are trapped, the nearby metal or pair of metals whose spheres gain most s electrons in r²SCAN. Beside an H, those must also match the metals that hold the electrons in our DFT code. If that leaves no O or no metal, the most changed one is added, which is that within 4 Å whose 1s level the defect moves most, up or down. In, Ga and Zn count as bonded to O within 2.65, 2.35 and 2.5 Å, and to H within 2.45, 2.2 and 2.25, and H to O within 1.3. An initial-state shift can have the wrong sign beside a defect: in our first 450 or so defects, r²SCAN's hole added 0.4 to 1.0 eV at a hydroxyl, and took 0.3 to 1.0 eV from a metal with trapped electrons, 0.2 ± 0.1 from a hydride's metal and 0.1 ± 0.2 from an O beside a vacancy. Beside a charged defect that was alone, with no free carriers, the shifts would be roughly 0.2 eV higher for each positive charge and lower for each negative one, which can be 100% of them, and that isn't added. The few drawn atoms leave the zero of the shifts with a hole unsure by about 0.04 eV, or 8% of a shift of 0.5 eV. In five defects' cells, a cutoff of 600 eV or four k-points moved r²SCAN's shifts by at most 0.01 eV, or 2% of their mean size. Between gases, such shifts were within about 5% of those of PySCF with all electrons, though each metal had only two or three gases. No larger cell was tried, and no second code has repeated a film. Against hydroxyls' measured O 1s shifts in eight crystalline hydroxides and oxyhydroxides, r²SCAN's were 14% (0.16 eV) off on average, mostly too small, which passes our bar of 25%. LAK's and HSE06's were 12% off. In amorphous InGaZnO₄, ZnGa₂O₄ and ZnAl₂O₄, seven separations of O 1s from a metal's line, less the same in that metal's own oxide, were 92% (0.23 eV) off in r²SCAN, which misses that bar, though the sources themselves scatter by 0.1 to 0.3 eV. The shifts of metal–metal bonds in GaSe and InSe had the right sign and were 33% too small, but are too few for a test. No shift at a vacancy or a hydride was checked. Sites with no such form, which can be most of them, give no value. Two sites that lead to one form count once, and a quantity is over those that have it in all its methods. The methods share their atoms, so they can agree on a difference that is only the sample's scatter."], "members": [{"member": "In:Ga:Zn = 2:1:1, cooled at 10 K/ps", "note": "Over 21 values, with a standard error of about 0.06. In 12, the form lies over another that a wider search found at its site. In 21, the form is of a sort that in HSE06 is almost never as stable as charge +1, except in Ga-rich films with no In. In 13, the form is shallow in r²SCAN, and may ionise in a larger cell. In 2, the form relaxes to another structure in HSE06. In 3, the form leaves a lasting rearrangement of the film.", "r²SCAN": -0.45, "LAK": -0.47, "HSE06": -0.48}, {"member": "In:Ga:Zn = 2:3:1, cooled at 10 K/ps", "note": "Over 24 values, with a standard error of about 0.06. In 10, the form is shallow in r²SCAN, and may ionise in a larger cell. In 13, the form lies over another that a wider search found at its site. In 24, the form is of a sort that in HSE06 is almost never as stable as charge +1, except in Ga-rich films with no In. In 2, the form leaves a lasting rearrangement of the film. In 1, the form relaxes to another structure in HSE06.", "r²SCAN": -0.56, "LAK": -0.6, "HSE06": -0.6}], "agreement": {"margin": 0.08, "all methods": {"on_each_member's_sign": {"agree": 2, "disagree": 0}, "on_each_pair's_order": {"agree": 1, "disagree": 0}}, "LAK against r²SCAN": {"on_each_member's_sign": {"agree": 2, "disagree": 0}, "on_each_pair's_order": {"agree": 1, "disagree": 0}, "mean_difference": -0.03, "mean_absolute_difference_as_percent_of_the_mean_size": 5.9, "mean_absolute_difference_in_changes_between_members_as_percent_of_their_mean_size": 18.2}, "HSE06 against r²SCAN": {"on_each_member's_sign": {"agree": 2, "disagree": 0}, "on_each_pair's_order": {"agree": 1, "disagree": 0}, "mean_difference": -0.035, "mean_absolute_difference_as_percent_of_the_mean_size": 6.9, "mean_absolute_difference_in_changes_between_members_as_percent_of_their_mean_size": 9.1}}}, {"quantity": "the mean over a film of the Ga 2p shift of the nearest metal to an H on metal at charge +1, with the hole, in eV", "methods_and_checks": ["Plane-wave PAW DFT in VASP 6.6.1, with the potentials In_d, Ga_d_GW, Zn, O and H, at 450 eV, in a periodic amorphous cell of about 72 metal atoms, made self-consistent at the one k-point (¼, ¼, ¼). Each run begins with a rough one in PBEsol, which in a charged cell gives a BRMIX warning, as it starts from neutral atoms. Every run is a single point at a structure that r²SCAN relaxed in our DFT code, in a cell that a learned potential had quenched. A defect's structure is a minimum from a search about one site. It needn't be the lowest there, nor its charge the stable one. The cell has one defect for about 100 O, and a uniform background cancels any charge. Its O are matched to the perfect film's by the least movement, which also names any vacant site, and a distance from the defect is from the nearest of that site and its H. r²SCAN and LAK are meta-GGAs, and HSE06 is a screened hybrid. A shift is a core electron's binding energy, as XPS sees it, less its element's mean in the perfect cell. An initial-state shift has no hole, and is that of the depth of r²SCAN's 1s level, for the metals too. A shift with the hole comes from the cost in total energy of taking an electron from one atom's O 1s, In 3d, Ga 2p or Zn 2p shell and out of the cell, while the valence electrons relax, without spin, and the atoms and the other core electrons are held. That cost less the 1s level's depth is set against its mean over eight O, or two atoms of that metal, drawn at random from the perfect cell, and the difference is added to the initial-state shift. A defect's cell is aligned with the perfect one on the levels of the half of the atoms that lie furthest from the defect. The atoms described are any hydroxyl's O, the nearest metal to any H on metal and, where electrons are trapped, the nearby metal or pair of metals whose spheres gain most s electrons in r²SCAN. Beside an H, those must also match the metals that hold the electrons in our DFT code. If that leaves no O or no metal, the most changed one is added, which is that within 4 Å whose 1s level the defect moves most, up or down. In, Ga and Zn count as bonded to O within 2.65, 2.35 and 2.5 Å, and to H within 2.45, 2.2 and 2.25, and H to O within 1.3. An initial-state shift can have the wrong sign beside a defect: in our first 450 or so defects, r²SCAN's hole added 0.4 to 1.0 eV at a hydroxyl, and took 0.3 to 1.0 eV from a metal with trapped electrons, 0.2 ± 0.1 from a hydride's metal and 0.1 ± 0.2 from an O beside a vacancy. Beside a charged defect that was alone, with no free carriers, the shifts would be roughly 0.2 eV higher for each positive charge and lower for each negative one, which can be 100% of them, and that isn't added. The few drawn atoms leave the zero of the shifts with a hole unsure by about 0.04 eV, or 8% of a shift of 0.5 eV. In five defects' cells, a cutoff of 600 eV or four k-points moved r²SCAN's shifts by at most 0.01 eV, or 2% of their mean size. Between gases, such shifts were within about 5% of those of PySCF with all electrons, though each metal had only two or three gases. No larger cell was tried, and no second code has repeated a film. Against hydroxyls' measured O 1s shifts in eight crystalline hydroxides and oxyhydroxides, r²SCAN's were 14% (0.16 eV) off on average, mostly too small, which passes our bar of 25%. LAK's and HSE06's were 12% off. In amorphous InGaZnO₄, ZnGa₂O₄ and ZnAl₂O₄, seven separations of O 1s from a metal's line, less the same in that metal's own oxide, were 92% (0.23 eV) off in r²SCAN, which misses that bar, though the sources themselves scatter by 0.1 to 0.3 eV. The shifts of metal–metal bonds in GaSe and InSe had the right sign and were 33% too small, but are too few for a test. No shift at a vacancy or a hydride was checked. Sites with no such form, which can be most of them, give no value. Two sites that lead to one form count once, and a quantity is over those that have it in all its methods. The methods share their atoms, so they can agree on a difference that is only the sample's scatter."], "members": [{"member": "In:Ga:Zn = 2:1:1, cooled at 10 K/ps", "note": "Over 8 values, with a standard error of about 0.08.", "r²SCAN": 0.25, "LAK": 0.25, "HSE06": 0.27}, {"member": "In:Ga:Zn = 2:3:1, cooled at 10 K/ps", "note": "Over 20 values, with a standard error of about 0.06. In 7, the form leaves a lasting rearrangement of the film.", "r²SCAN": 0.12, "LAK": 0.12, "HSE06": 0.12}], "agreement": {"margin": 0.12, "all methods": {"on_each_member's_sign": {"agree": 1, "disagree": 0, "too_close_to_tell": 1}, "on_each_pair's_order": {"agree": 1, "disagree": 0}}, "LAK against r²SCAN": {"on_each_member's_sign": {"agree": 1, "disagree": 0, "too_close_to_tell": 1}, "on_each_pair's_order": {"agree": 1, "disagree": 0}, "mean_difference": 0.0, "mean_absolute_difference_as_percent_of_the_mean_size": 0.0, "mean_absolute_difference_in_changes_between_members_as_percent_of_their_mean_size": 0.0}, "HSE06 against r²SCAN": {"on_each_member's_sign": {"agree": 1, "disagree": 0, "too_close_to_tell": 1}, "on_each_pair's_order": {"agree": 1, "disagree": 0}, "mean_difference": 0.01, "mean_absolute_difference_as_percent_of_the_mean_size": 5.4, "mean_absolute_difference_in_changes_between_members_as_percent_of_their_mean_size": 15.4}}}, {"quantity": "the mean over a film of the Ga 2p shift of the nearest metal to an H on metal at charge −1 (with two electrons trapped on metals), with the hole, in eV", "methods_and_checks": ["Plane-wave PAW DFT in VASP 6.6.1, with the potentials In_d, Ga_d_GW, Zn, O and H, at 450 eV, in a periodic amorphous cell of about 72 metal atoms, made self-consistent at the one k-point (¼, ¼, ¼). Each run begins with a rough one in PBEsol, which in a charged cell gives a BRMIX warning, as it starts from neutral atoms. Every run is a single point at a structure that r²SCAN relaxed in our DFT code, in a cell that a learned potential had quenched. A defect's structure is a minimum from a search about one site. It needn't be the lowest there, nor its charge the stable one. The cell has one defect for about 100 O, and a uniform background cancels any charge. Its O are matched to the perfect film's by the least movement, which also names any vacant site, and a distance from the defect is from the nearest of that site and its H. r²SCAN and LAK are meta-GGAs, and HSE06 is a screened hybrid. A shift is a core electron's binding energy, as XPS sees it, less its element's mean in the perfect cell. An initial-state shift has no hole, and is that of the depth of r²SCAN's 1s level, for the metals too. A shift with the hole comes from the cost in total energy of taking an electron from one atom's O 1s, In 3d, Ga 2p or Zn 2p shell and out of the cell, while the valence electrons relax, without spin, and the atoms and the other core electrons are held. That cost less the 1s level's depth is set against its mean over eight O, or two atoms of that metal, drawn at random from the perfect cell, and the difference is added to the initial-state shift. A defect's cell is aligned with the perfect one on the levels of the half of the atoms that lie furthest from the defect. The atoms described are any hydroxyl's O, the nearest metal to any H on metal and, where electrons are trapped, the nearby metal or pair of metals whose spheres gain most s electrons in r²SCAN. Beside an H, those must also match the metals that hold the electrons in our DFT code. If that leaves no O or no metal, the most changed one is added, which is that within 4 Å whose 1s level the defect moves most, up or down. In, Ga and Zn count as bonded to O within 2.65, 2.35 and 2.5 Å, and to H within 2.45, 2.2 and 2.25, and H to O within 1.3. An initial-state shift can have the wrong sign beside a defect: in our first 450 or so defects, r²SCAN's hole added 0.4 to 1.0 eV at a hydroxyl, and took 0.3 to 1.0 eV from a metal with trapped electrons, 0.2 ± 0.1 from a hydride's metal and 0.1 ± 0.2 from an O beside a vacancy. Beside a charged defect that was alone, with no free carriers, the shifts would be roughly 0.2 eV higher for each positive charge and lower for each negative one, which can be 100% of them, and that isn't added. The few drawn atoms leave the zero of the shifts with a hole unsure by about 0.04 eV, or 8% of a shift of 0.5 eV. In five defects' cells, a cutoff of 600 eV or four k-points moved r²SCAN's shifts by at most 0.01 eV, or 2% of their mean size. Between gases, such shifts were within about 5% of those of PySCF with all electrons, though each metal had only two or three gases. No larger cell was tried, and no second code has repeated a film. Against hydroxyls' measured O 1s shifts in eight crystalline hydroxides and oxyhydroxides, r²SCAN's were 14% (0.16 eV) off on average, mostly too small, which passes our bar of 25%. LAK's and HSE06's were 12% off. In amorphous InGaZnO₄, ZnGa₂O₄ and ZnAl₂O₄, seven separations of O 1s from a metal's line, less the same in that metal's own oxide, were 92% (0.23 eV) off in r²SCAN, which misses that bar, though the sources themselves scatter by 0.1 to 0.3 eV. The shifts of metal–metal bonds in GaSe and InSe had the right sign and were 33% too small, but are too few for a test. No shift at a vacancy or a hydride was checked. Sites with no such form, which can be most of them, give no value. Two sites that lead to one form count once, and a quantity is over those that have it in all its methods. The methods share their atoms, so they can agree on a difference that is only the sample's scatter."], "members": [{"member": "In:Ga:Zn = 2:1:1, cooled at 10 K/ps", "note": "Over 10 values, with a standard error of about 0.11. In 9, the form is shallow in r²SCAN, and may ionise in a larger cell. In 2, the form leaves a lasting rearrangement of the film. In 8, the form lies over another that a wider search found at its site. In 10, the form is of a sort that in HSE06 is almost never as stable as charge +1, except in Ga-rich films with no In. In 3, the form relaxes to another structure in HSE06.", "r²SCAN": -0.08, "LAK": -0.09, "HSE06": -0.1}, {"member": "In:Ga:Zn = 2:3:1, cooled at 10 K/ps", "note": "Over 21 values, with a standard error of about 0.07. In 12, the form is shallow in r²SCAN, and may ionise in a larger cell. In 12, the form lies over another that a wider search found at its site. In 21, the form is of a sort that in HSE06 is almost never as stable as charge +1, except in Ga-rich films with no In. In 4, the form leaves a lasting rearrangement of the film. In 1, the form relaxes to another structure in HSE06.", "r²SCAN": -0.17, "LAK": -0.18, "HSE06": -0.2}], "agreement": {"margin": 0.16, "all methods": {"on_each_member's_sign": {"agree": 1, "disagree": 0, "too_close_to_tell": 1}, "on_each_pair's_order": {"agree": 0, "disagree": 0, "too_close_to_tell": 1}}, "LAK against r²SCAN": {"on_each_member's_sign": {"agree": 1, "disagree": 0, "too_close_to_tell": 1}, "on_each_pair's_order": {"agree": 0, "disagree": 0, "too_close_to_tell": 1}, "mean_difference": -0.01, "mean_absolute_difference_as_percent_of_the_mean_size": null, "mean_absolute_difference_in_changes_between_members_as_percent_of_their_mean_size": null}, "HSE06 against r²SCAN": {"on_each_member's_sign": {"agree": 1, "disagree": 0, "too_close_to_tell": 1}, "on_each_pair's_order": {"agree": 0, "disagree": 0, "too_close_to_tell": 1}, "mean_difference": -0.025, "mean_absolute_difference_as_percent_of_the_mean_size": null, "mean_absolute_difference_in_changes_between_members_as_percent_of_their_mean_size": null}}}]}